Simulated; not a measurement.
{"formula": "Ba2AuGa", "space_group": "R3m", "property": "magnetic ground state among collinear orders", "method": {"name": "r²SCAN+rVV10", "program": "dft", "known_error": "On metals with no moment on V to Ni or in an f shell in our tests, it told rightly whether a magnet has a net moment or is an antiferromagnet in 4 of 7, gave moments to 7 of 18 that have no magnetic order, and made weak magnets' moments several times too large. Its competing phases and elements may have used any of our builds. Put on one zero, their energies agreed within 0.13 meV per atom in nine of ten, but about one magnetic run in fifty ended in another state."}, "notes": ["The moments are spins alone, and a site's is that within a sphere whose radius is about 0.4 of its atom's shortest bond.", "The values with spin–orbit coupling rest on a further run, with no atom moved and the spins started along c. All the others leave it out.", "The polarisation is averaged over about 0.1 eV."], "caution": "Some of these results are doubtful; see the notes after them.", "structure": {"cell": {"a": 4.622, "c": 25.869}, "sites": [["Ba", "3a", 0, 0, 0], ["Ba", "3a", 0, 0, 0.1636], ["Au", "3a", 0, 0, 0.4151], ["Ga", "3a", 0, 0, 0.7486]], "relaxed_in": "r²SCAN+rVV10", "starting_structure": "a calculated one from the Alexandria database"}, "values": {"magnetic_order": "ferromagnetic", "kind_of_order_is_decided_in_this_method": false, "net_moment_μB_per_formula_unit": 0.46, "magnetisation_T": 0.033, "site_moments_μB": {"Ga": 0.05}, "spin_polarisation_at_fermi_level_percent": 22, "with_spin_orbit": {"net_spin_moment_μB_per_formula_unit": 0.47}, "without_it_on_the_same_k_points": {"net_spin_moment_μB_per_formula_unit": 0.44}, "list_of_orders": [{"order": "parallel spins", "energy_meV_per_magnetic_atom": 0}, {"order": "no moments", "energy_meV_per_magnetic_atom": 1.5}]}, "ground_state": {"method": "r²SCAN+rVV10", "program": "dft", "energy_above_hull_meV_per_atom": 69}, "notes_on_the_results": {"notes": ["By their coarse meshes of k-points, the list's energies can be several meV off.", "The magnetic order is undecided, since no order with opposed spins was tried. The values are for parallel spins. DFT often gives a metal weak moments that the real one lacks, so this one's may not be real.", "This is the lowest state found from two collinear starts. The list's distances and energies, per Ba or Ga atom, are from rougher runs with fewer k-points, on the structure relaxed from parallel spins. With the two compared states relaxed and with the full k-points, the best other state lies 1.5 meV per Ba or Ga atom higher. Most of the moment lies outside the spheres of the atoms that count as magnetic, so these energies aren't couplings between those atoms' spins."]}}